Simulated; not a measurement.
{"step": "CH2CO* → CH2C* + O*", "face": "Rh(111)", "about": "Part of a network of reactions for the thermal atomic layer deposition of Rh on itself. The slab was cut from the crystal at rev-vdW-DF2's lattice (a = 3.811 Å), and is 6.6 Å thick, with its lowest 50% of atoms held. In rev-vdW-DF2's tests of this slab with Cl, CO and an adatom, a finer k-mesh than the energies' moved an energy of adsorption by up to 0.01 eV (0.6%), a wider cell (where the site was the same) by 0.04 eV (2.1%), and more held layers by 0.06 eV (3.0%), where the percentages are of those energies' mean size. The clean slab has no moment in rev-vdW-DF2, but r²SCAN+rVV10 has a magnetic state that is 3 meV an atom lower, which isn't used.", "method": "Plane-wave PAW DFT in our DFT code. rev-vdW-DF2 made the structures and vibrations, from starts that learned potentials proposed, and r²SCAN+rVV10, optB88-vdW and RPBE are single points on those structures. optB88-vdW is close kin to rev-vdW-DF2, so their agreement shows little, and RPBE has no dispersion, so it binds large fragments too weakly. A star marks what is adsorbed. Each fragment is alone in its cell on a clean face, where a film that grows is crowded and rough. Energies are electronic, with no zero-point energy unless they say so. The slab is Rh64, with its lowest 32 atoms held, in a cell of 1.01 nm² by 22.5 Å, with a dipole correction. Its k-mesh is 2×2 shifted for structures and 3×3 shifted for energies, which are extrapolated from a Gaussian smearing of 0.2 eV. Each energy had a search for lower electronic states. rev-vdW-DF2's also tested for a magnet, and the other methods have spin only where it found one. Wavenumbers are with the slab held still, so by the reduced mass the stretch of a bond to one of its atoms is too low, by up to about half where that atom is much the lighter. Reactants and products are each at their lowest found, and apart, from runs that aren't among those timed here. Free molecules and solids were relaxed in rev-vdW-DF2 too, in cells and meshes of their own, and each method has one cutoff for them and the slab. Atoms count as bonded within 1.22 times the sum of their covalent radii plus 0.1 Å, and hollows of different stacking aren't told apart.", "search": "The learned potential PET-MAD began 18 scans and 40 guesses with the bonds half made, and refined the lowest, which it also tried at 24 other places. Another learned potential climbed from 32 copies of the lowest tops. DFT tried 3 of the lowest paths, and a lower one may exist. Moves between sites and conformers are taken to be faster than the step. One calculator jumped between all these structures, which is the likely cause of any warning on its trajectory's energy.", "known_errors": ["Against 15 barriers of small molecules on Ru, Rh, Ir and NiAl, derived from measurements (three are those of functionals that match molecular beams, one of them RPBE), the mean absolute error was 0.41 eV (46% of the mean size) in rev-vdW-DF2, 0.50 (55%) in r²SCAN+rVV10, 0.35 (39%) in optB88-vdW and 0.16 (18%) in RPBE. On average rev-vdW-DF2 put the 7 from the gas 0.56 eV (77%) too low, the 5 splittings on the surface 0.29 eV (31%) too low and the 3 recombinations 0.28 eV (22%) too high. In rev-vdW-DF2, 29 differences between them of over 0.2 eV (0.87 on average) were 58% off, and 86% had the right sign. So rev-vdW-DF2 missed our pass mark (0.2 eV and 25%, with differences under 50% off and 85% right in sign). RPBE met it. Trends between faces are barely tested. No measured case had a halogen, a precursor or a large ligand, or was on Mo or a silicide.", "A random 162 steps were searched again on PET-MAD alone, about three times as hard and from another seed. In rev-vdW-DF2 its top was over 0.1 eV lower (about 14% of a typical barrier) in 24, and that much higher in 11. Only 10 of the lower ones were converged saddles that lead to the products, and those were at most 0.5 eV lower.", "As a test of the program alone, VASP made r²SCAN+rVV10 single points on the same structures for 1099 steps of smaller fragments without spin. Its barriers differed from our DFT code's by a mean 0.004 eV (0.6% of their mean size), and by at most 0.03."], "outcome": "The top is a saddle that was converged on DFT's forces, with a negative curvature along its mode. DFT relaxations from its two sides gave the structures before and after it. Those could stop at 0.05 eV/Å, so either may be a shelf and no true minimum.", "top_above_the_reactants_eV": {"rev-vdW-DF2": 1.32, "r²SCAN+rVV10": 1.4, "optB88-vdW": 1.34, "RPBE": 1.4, "range": "0.08 eV, 6% of their mean size (0.08 eV without RPBE)"}, "top_above_the_free_molecule_eV": {"rev-vdW-DF2": -0.46, "r²SCAN+rVV10": -0.68, "optB88-vdW": -0.37, "RPBE": 0.59, "range": "1.27 eV, 242% of their mean size (0.31 eV without RPBE)", "signs": "differ, but only by RPBE's"}, "reaction_energy_eV": {"rev-vdW-DF2": -0.28, "r²SCAN+rVV10": -0.36, "optB88-vdW": -0.26, "RPBE": -0.2, "range": "0.16 eV, 58% of their mean size (0.10 eV without RPBE)", "signs": "agree"}, "rates": {"about": "By transition-state theory, at kT/h over the highest in free energy of the top and the two sides, with no tunnelling, diffusion or count of equivalent paths. Where two fragments meet, a constant is per site, and is to be multiplied by both coverages. The adsorbate's atoms vibrate harmonically on a rigid slab, with imaginary modes and those under 50 cm⁻¹ raised to that, which understates the entropy of what is loosely bound.", "°C": [200, 300, 400], "forward": {"rev-vdW-DF2_zero_point_change_to_the_top_eV": -0.06, "rev-vdW-DF2_prefactor_over_the_top_at_300_°C_per_s": "4.8e+12", "log10_rate_constant_per_s": {"rev-vdW-DF2": [-0.8, 1.6, 3.3], "r²SCAN+rVV10": [-1.7, 0.9, 2.7], "optB88-vdW": [-1.0, 1.4, 3.1], "RPBE": [-1.6, 0.9, 2.7], "range": [0.9, 0.7, 0.6], "range_without_RPBE": [0.9, 0.7, 0.6]}}, "backward": {"rev-vdW-DF2_zero_point_change_to_the_top_eV": -0.03, "rev-vdW-DF2_prefactor_over_the_top_at_300_°C_per_s": "9.3e+12", "log10_rate_constant_per_s": {"rev-vdW-DF2": [-3.8, -0.8, 1.3], "r²SCAN+rVV10": [-5.5, -2.2, 0.1], "optB88-vdW": [-3.8, -0.8, 1.2], "RPBE": [-3.7, -0.8, 1.3], "range": [1.8, 1.4, 1.2], "range_without_RPBE": [1.7, 1.4, 1.2]}}, "from_the_gas": {"about": "Of an ideal gas that is trapped at every collision, and then either leaves or takes this step, on 15 sites a nm².", "collisions_per_site_and_s_at_10_Pa": [12000.0, 11000.0, 10000.0], "log10_chance_per_collision": {"rev-vdW-DF2": [-0.5, -1.1, -1.6], "r²SCAN+rVV10": [0.0, -0.1, -0.3], "optB88-vdW": [-1.3, -1.9, -2.2], "RPBE": [-11.5, -10.3, -9.4], "range": [11.5, 10.2, 9.1], "range_without_RPBE": [1.3, 1.8, 1.9]}}}, "in_rev-vdW-DF2": {"apart": {"CH2CO*": "C to 1 Rh; C to 3 Rh; O to 1 Rh", "CH2C*": "C to 3 Rh; C to 1 Rh", "O*": "O to 3 Rh"}, "along_the_path": {"before": {"eV_against_the_top_on_the_structures_mesh": -1.24, "parting_C4–O5_Å": 1.29, "bonded": "C to 1 Rh; C to 3 Rh; O to 1 Rh"}, "top": {"eV_against_the_top_on_the_structures_mesh": 0.0, "parting_C4–O5_Å": 1.86, "bonded": "C to 1 Rh; C to 3 Rh; O to 2 Rh"}, "after": {"eV_against_the_top_on_the_structures_mesh": -1.32, "parting_C4–O5_Å": 2.92, "bonded": "C to 1 Rh; C to 3 Rh; O to 3 Rh"}}, "at_the_top": {"bonds_to_the_slab_Å": {"C1–Rh(s)": [2.2], "C4–Rh(s)": [1.93, 2.02, 2.22], "O5–Rh(s)": [2.0, 2.05]}, "own_bonds_Å": {"C1–H2": 1.09, "C1–H3": 1.09, "C1–C4": 1.41}, "bader_charge_e": -0.76, "bader_charges_e": {"C1": -0.07, "H2": 0.07, "H3": 0.07, "C4": -0.14, "O5": -0.68}, "work_function_eV": {"clean": 5.43, "with_it": 5.28}, "d_band_centre_of_the_bonded_atoms_when_clean_eV": -1.77, "largest_move_of_a_slab_atom_Å": 0.14, "wavenumbers_cm-1": "487i 180 202 294 341 433 458 515 621 873 955 1230 1392 2993 3075", "structure_Å": "C1 0.00 0.00 2.19; H2 -0.61 0.75 2.71; H3 0.14 -0.95 2.72; C4 1.01 0.44 1.31; O5 2.04 1.96 1.61; Rh(s) -0.66 -0.43 0.13; Rh(s) 0.69 2.00 0.07; Rh(s) 2.13 -0.49 0.04; Rh(s) 3.40 1.90 0.13"}}, "notes": ["No barrier was sought between the gas and its adsorbed state."], "run_times": ["a search for a fragment's poses with the learned potential PET-MAD (69 atoms): 134 s on 16 vCPUs (AMD EPYC).", "a search for a step's saddles with the learned potential PET-MAD (69 atoms): 529 s on 16 vCPUs (AMD EPYC).", "rev-vdW-DF2 search for a saddle and its ends in our DFT code, with the learned potential PET-MAD choosing the steps (69 atoms): 623 s on 16 vCPUs (AMD EPYC).", "rev-vdW-DF2 relaxation of a slab in our DFT code (64 atoms): 27 s on 16 vCPUs (AMD EPYC).", "rev-vdW-DF2 single point on a slab in our DFT code, with a search for lower electronic states, 3 runs (64 to 69 atoms): 21 to 254 s each on 16 vCPUs (AMD EPYC).", "r²SCAN+rVV10 single point on a slab in our DFT code, with a search for lower electronic states, 2 runs (64 to 69 atoms): 103 to 146 s each on 16 vCPUs (AMD EPYC).", "optB88-vdW single point on a slab in our DFT code, with a search for lower electronic states, 2 runs (64 to 69 atoms): 43 to 49 s each on 16 vCPUs (AMD EPYC).", "RPBE single point on a slab in our DFT code, with a search for lower electronic states, 2 runs (64 to 69 atoms): 26 to 44 s each on 16 vCPUs (AMD EPYC).", "searches for saddles and their ends with a learned potential, and not DFT (69 atoms): 14 s on one shared H100.", "rev-vdW-DF2 force constants of an adsorbate by finite differences in our DFT code (69 atoms): 331 s on 16 vCPUs (AMD EPYC)."]}